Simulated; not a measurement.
{"formula": "Ir2NbSi", "space_group": "Cmcm", "property": "electric field gradients and quadrupole couplings", "method": {"name": "r²SCAN", "program": "dft", "known_error": "These runs use's own PAW data, which differ from the ground state's."}, "notes": ["The gradients are for atoms at rest. Vzz is the tensor's principal value of largest size. A coupling is the size of eQVzz/h, for the isotope's tabulated quadrupole moment Q (Stone, IAEA, INDC(NDS)-0833, 2021).", "Spin–orbit coupling is left out, which can move the gradients at and beside Ir. In our tests it moved some heavy elements' by next to nothing, and Bi's in Bi₂Se₃ by over half."], "caution": "Some of these results are doubtful; see the notes after them.", "structure": {"cell": {"a": 3.72, "b": 9.355, "c": 6.788}, "sites": [["Ir", "8f", 0, 0.1378, 0.0438], ["Nb", "4c", 0, 0.4418, 0.25], ["Si", "4c", 0, 0.7232, 0.25]], "relaxed_in": "r²SCAN", "starting_structure": "a calculated one from the Alexandria database"}, "values": {"sites": {"Ir": {"Vzz_1e21_V_per_m2": 9.3, "asymmetry": 0.3, "Vzz_axis": "along a", "isotope": "191Ir", "quadrupole_coupling_size_MHz": 183, "highest_NQR_line_MHz": 93.1}, "Nb": {"Vzz_1e21_V_per_m2": 1.95, "asymmetry": 0.9, "isotope": "93Nb", "quadrupole_coupling_size_MHz": 15.1, "highest_NQR_line_MHz": 2.34}, "Si": {"Vzz_1e21_V_per_m2": -0.53, "asymmetry": 0.09}}}, "ground_state": {"method": "r²SCAN", "program": "dft", "energy_above_hull_meV_per_atom": 67, "magnetic_order": "none"}, "notes_on_the_results": {"notes": ["By Löwdin's projections in the DFT code, Ir's d orbitals hold 8.01 electrons, and dxy + dx²−y² − (dxz + dyz)/2 − dz² is −0.04, with z along the axis of Vzz. These counts move charge from anions to cations, so they compare only between sites with like neighbours, and to about 0.03 electron. A positive imbalance makes Vzz more positive, but uneven p orbitals, which aren't counted, often outweigh it.", "The gradient at Ir is less sure than the known error says.", "At Nb and Si, a coarser mesh of k-points may change the gradient by up to a quarter, or by 0.04 × 10²¹ V/m² where it is small.", "Where the asymmetry is near 1, Vzz's sign and axis say little."]}, "run_times": {"this_property": ["r²SCAN single point with electric field gradients (8 atoms, 3,402 k-points): 1.7 min on 4 vCPUs (Intel Xeon).", "r²SCAN single point with electric field gradients on a coarser k-mesh as a check (8 atoms, 1,728 k-points): 65 s on 4 vCPUs (Intel Xeon).", "r²SCAN single point (8 atoms, 800 k-points): 28 s on 4 vCPUs (AMD EPYC).", "Together these used 13 vCPU-minutes."]}}